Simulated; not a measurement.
{"formula": "Pd2ZnIn2", "space_group": "P-3m1", "property": "electric field gradients and quadrupole couplings", "method": {"name": "r²SCAN", "program": "our DFT code", "known_error": "In our tests on 74 crystals, 83 quadrupole couplings of various elements lay typically 10% from the measured ones, and within 25% four times in five, though small ones can be far off."}, "notes": ["The gradients are for atoms at rest. Vzz is the tensor's principal value of largest size. A coupling is the size of eQVzz/h, for the isotope's tabulated quadrupole moment Q (Stone, IAEA, INDC(NDS)-0833, 2021).", "Spin–orbit coupling is left out, which can move the gradients at and beside In. In our tests it moved some heavy elements' by next to nothing, and Bi's in Bi₂Se₃ by over half.", "The gradient at Pd is what is left of large parts that cancel. In our repeats of gradients over 0.3 × 10²¹ V/m² that passed our other checks, our DFT code's and VASP's sizes differed by over a quarter at 3 of 36 sites of Pd and 12 of 55 of Pt."], "caution": "Some of these results are doubtful; see the notes after them.", "values": {"sites": {"Pd": {"Vzz_1e21_V_per_m2": -1.87, "asymmetry": 0.0, "isotope": "105Pd", "quadrupole_coupling_size_MHz": 29.9, "highest_NQR_line_MHz": 8.96}, "Zn": {"Vzz_1e21_V_per_m2": 6.81, "asymmetry": 0.0, "isotope": "67Zn", "quadrupole_coupling_size_MHz": 20.1, "highest_NQR_line_MHz": 6.03}, "In": {"Vzz_1e21_V_per_m2": -11.2, "asymmetry": 0.0, "Vzz_axis": "along c (towards a neighbouring Pd)", "isotope": "115In", "quadrupole_coupling_size_MHz": 208, "highest_NQR_line_MHz": 34.7}}}, "structure": {"cell": {"a": 4.363, "c": 5.587}, "sites": [["Pd", "2d", "1/3", "2/3", 0.145], ["Zn", "1a", 0, 0, 0], ["In", "2d", "1/3", "2/3", 0.6488]], "relaxed_in": "r²SCAN", "starting_structure": "a guess, made by putting other elements into a known structure and scaling its cell"}, "ground_state": {"method": "r²SCAN", "program": "our DFT code", "energy_above_hull_meV_per_atom": 15, "magnetic_order": "none"}, "notes_on_the_results": {"notes": ["By Löwdin's projections, In's p orbital along the axis of Vzz holds 0.90 electrons, and the two across it 0.68 each on average. These counts move charge from anions to cations, so they compare only between sites with like neighbours, and to about 0.03 electron. In our tests such counts followed large changes of a gradient, but not always those of about 10%.", "At Pd and Zn, a coarser mesh of k-points may change the gradient by up to a quarter, or by 0.04 × 10²¹ V/m² where it is small."]}, "run_times": {"this_property": ["Our DFT code, r²SCAN single point with electric field gradients (5 atoms, 4,500 k-points): 15 s on 16 vCPUs (AMD EPYC).", "Our DFT code, r²SCAN single point with electric field gradients (5 atoms, 2,304 k-points): 19 s on 4 vCPUs (AMD EPYC).", "Our DFT code, r²SCAN single point (5 atoms, 972 k-points): 13 s on 4 vCPUs (AMD EPYC).", "Together these used 6.1 vCPU-minutes."]}}